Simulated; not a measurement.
{"formula": "Pd4AgTe", "space_group": "P2_1/m", "property": "optical response and colour of a metal", "method": {"name": "r²SCAN", "program": "dft", "known_error": "In our tests on 21 metals, its reflectance near 633 nm missed the measured one by 4 percentage points in the median, but by 19 to 28 in copper, TiN and AuAl₂, and in an earlier test by 38 in VN."}, "notes": ["The spectrum is that of independent particles, without local fields or spin–orbit coupling. The free electrons' damping isn't calculated, but taken as 0.1 eV. The transitions between bands are smeared by 0.1 eV, and their lifetimes, which would smooth peaks and dips, are left out.", "A reflectance is a flat surface's at normal incidence, and the colour is that of its mirror reflection in daylight. They and ε are means over polarisations. The film is free-standing and has that mean ε, and the sunlight is AM1.5G. The sphere is far smaller than the wavelength, and a value for a range is a mean over photon energy.", "The lowest plasmon is taken as the first energy at which ε₁ rises through zero with an ε₂ under 2, or under 5 if that zero is sharp."], "structure": {"cell": {"a": 4.943, "b": 4.655, "c": 8.96, "beta": 95.05}, "sites": [["Pd", "2e", 0.0226, 0.25, 0.0937], ["Pd", "2e", 0.1247, 0.25, 0.7477], ["Pd", "2e", 0.5404, 0.25, 0.2599], ["Pd", "2e", 0.5943, 0.25, 0.5717], ["Ag", "2e", 0.0677, 0.25, 0.4183], ["Te", "2e", 0.6513, 0.25, 0.8618]], "relaxed_in": "r²SCAN", "starting_structure": "a calculated one from the Alexandria database"}, "values": {"unscreened_plasma_energy_of_free_electrons_eV": 3.66, "least_unscreened_plasma_energy_over_polarisations_eV": 3.08, "polarisation_of_plasmon_and_onset": "in the direction in which the crystal conducts best", "lowest_plasmon_eV": null, "interband_onset_eV": null, "reflectance_percent": {"450 nm": 53, "550 nm": 54, "633 nm": 58, "650 nm": 59}, "permittivity_at_633_nm": {"ε1": -5.6, "ε2": 17}, "interband_ε2": {"0.5 eV": 74, "0.75 eV": 49, "1 eV": 37, "1.25 eV": 28, "1.5 eV": 25, "2 eV": 17, "3 eV": 10, "5 eV": 5.0}, "plasmonic_quality_−ε1/ε2_at_633_nm": 0.32, "colour_CIELAB": {"L*": 79, "a*": 3, "b*": 2, "C*": 3}, "sunlight_absorbed_by_an_opaque_piece_percent": 39, "daylight_through_a_10_nm_film_percent": 28, "width_of_hyperbolic_range_eV": 0.0, "absorption_of_a_small_sphere_in_water_um2_per_um3": {"400 to 700 nm": 19, "700 to 1350 nm": 5.2}, "mean_interband_ε2_from_800_to_2500_nm": 40}, "ground_state": {"method": "r²SCAN", "program": "dft", "energy_above_hull_meV_per_atom": 8, "magnetic_order": "none"}, "notes_on_the_results": {"notes": ["The free electrons' plasma energy is 3.66 eV (4.0 nearly perpendicular to the bc plane, 3.8 along b and 3.1 at 6° from c). The plasmon is given for light polarised in the direction in which the crystal conducts best. That polarisation's ε₁ first rises through zero at 6.24 eV, but with an ε₂ of 3.9 that is too damped to count as a plasmon. With such a loss a zero counts only if its width is under a fifth of its energy, and this one's width is 4.80 eV. That polarisation has no plasmon up to 24 eV.", "For light polarised in the direction in which the crystal conducts best, the ε₂ of the transitions between bands is already over 1 at 0.3 eV, the lowest energy that is looked at, so no onset is given.", "At 633 nm, depending on the polarisation, the reflectance runs from 53 to 62%, a contrast of 9 points.", "The absorption of a small sphere of it in water has no strong, clear peak between 0.5 and 5 eV, but rises to 84 μm² per μm³ by 5 eV. The sphere's plasmon needs ε₁ near −3.5 and a small ε₂.", "From 5.16 eV to 6.24 eV, ε₁ is negative for one polarisation and positive for another, and that is the widest of several such stretches. But to count as hyperbolic it has to be larger in size than ε₂ in both, and no such range is 0.05 eV wide. Within that stretch it comes nearest at 5.73 eV, where ε is −0.28 + 4.0i at 38° from a and 0.32 + 4.6i at 33° from c."]}, "run_times": {"this_property": ["r²SCAN single point with independent-particle optics (12 atoms, 320 k-points, 210 bands, k·p interpolation between the k-points): 1.8 min on 16 vCPUs (AMD EPYC)."]}}